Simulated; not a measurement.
{"guest": "Br", "face": "Al₃Sc(111)", "about": "Br in place of Al, from the face inwards. That bears on whether it gathers at the face of a growing film of Al3Sc, or is buried in it. The face was cut from the crystal with a = 4.09 Å, with Al and Sc outermost.", "method": "Plane-wave PAW DFT in VASP 6.6.1, with its usual datasets at 450 eV. rev-vdW-DF2 made the structures, from the proposals of the learned potential PET-MAD. RPBE, BEEF-vdW and r²SCAN+rVV10 are single points on those, with all lengths scaled to each one's own lattice. The face is an ideal one, in a small cell with no other defect, and energies are electronic unless they say otherwise. The slab is Al54Sc18, 12.0 Å thick with its lowest 24 atoms held, in a cell of 0.87 nm² by 25.3 Å. Its k-mesh is 2×2 shifted for structures and 4×4 shifted for energies, which are extrapolated from a Gaussian smearing of 0.2 eV, and have a dipole correction. The slab's runs have no spin, and each state was tested for a magnet from one start in rev-vdW-DF2. Against rev-vdW-DF2's, lengths are +1.1% in RPBE, +0.1% in BEEF-vdW, -0.3% in r²SCAN+rVV10. The guest is counted from HBr less ½ H2, in the gas, and the atom that it replaces from solid Al, which needn't be in equilibrium with this compound.", "search": "One Al atom was replaced in each of 3 of its planes. At each site, PET-MAD relaxed 32 starts up to 1.5 Å off the site, and DFT the lowest one or two that stayed within 2.4 Å of it and left the other atoms on theirs. Any structure in which whole planes of the film had slid was set aside, even if lower, since these values are for the unfaulted film. The guest may be lower between the atoms, on top of the face, or where a neighbour has filled the site, none of which is sought here, and nor is any barrier.", "known_errors": ["Our check against measurements, mostly quoted ones, had only lone atoms in pure metals, with no halogen and only two on a lattice site. It added the interstitials' zero-point energies. For the deepest H's energy against the enthalpy of solution in the bulk, in 14 cases (H), rev-vdW-DF2 was off by a mean 0.11 eV (24% of their mean size), and by 21% in the changes between them, which met our mark. The first figure is 42% in RPBE, 52% in BEEF-vdW and 23% in r²SCAN+rVV10. For the face's state against the deepest, beside the enthalpy of segregation, in 15 cases (C, S, Si and H), rev-vdW-DF2 was off by a mean 0.29 eV (23% of their mean size), and by 56% in the changes between them, which missed our mark. The first figure is 25% in RPBE, 25% in BEEF-vdW and 30% in r²SCAN+rVV10. Those on a lattice site were off by 0.70 eV (50%) and 0.75 eV (79%), against measurements that we had marked beforehand as weak.", "In random samples, the differences between a case's states and tops moved by a mean 0.01 eV (1% of their mean size) and at most 0.10 eV, in 174 cases, with two more k-points each way in rev-vdW-DF2. Lone atoms' formation energies then moved by a mean 0.01 eV (1% of their mean size) and at most 0.14 eV, in 171 cases. The Bader charges' grid wasn't tested.", "Our DFT code, a second code with its own datasets, differed on the energies between states and tops by a mean 0.02 eV (1% of their mean size) and at most 0.14 eV, in 122 cases, and in r²SCAN+rVV10 by a mean 0.02 eV (1% of their mean size) and at most 0.15 eV, in 122 cases. It didn't repeat the formation energies.", "On lattice sites, a larger slab moved those differences in rev-vdW-DF2 by a mean 0.11 eV (13% of their mean size) and at most 0.53 eV, in 18 cases, and the formation energies by a mean 0.09 eV (5% of their mean size) and at most 0.59 eV, in 20 cases.", "Between the atoms, a larger slab moved those differences in rev-vdW-DF2 by a mean 0.08 eV (4% of their mean size) and at most 0.37 eV, in 9 cases, and the formation energies by a mean 0.05 eV (4% of their mean size) and at most 0.20 eV, in 9 cases.", "With three times the starts, on the same potential, 1 of 119 states and 1 of 15 tops were new or over 0.05 eV lower."], "sites": [{"site_under_the_outermost_atoms_Å": 0.0, "the_guest_lies": "beside or over the vacancy, rather than in it", "formation_energy_eV": {"rev-vdW-DF2": -0.75, "RPBE": -0.24, "BEEF-vdW": -0.6, "r²SCAN+rVV10": -0.65, "range": "0.51 eV, 91% of their mean size", "signs": "agree"}, "energy_over_that_at_4.9_Å_eV": {"rev-vdW-DF2": -2.28, "RPBE": -2.44, "BEEF-vdW": -2.58, "r²SCAN+rVV10": -2.61, "range": "0.33 eV, 13% of their mean size", "signs": "agree"}, "in_rev-vdW-DF2": {"move_off_the_site_Å": 1.04, "height_over_the_clean_face's_outermost_atoms_Å": 1.03, "nearest_neighbours_Å": {"Sc": [2.98, 2.98], "Al": [3.24, 3.24, 3.28, 3.28]}, "bader_charge_e": -0.74, "largest_move_of_a_film_atom_Å": 0.23, "it_and_its_neighbours_Å": "Br 0.00 0.00 1.03; Sc 2.40 -1.29 -0.17; Sc -2.32 1.44 -0.17; Al 0.04 -3.02 -0.14; Al -2.64 -1.48 -0.14; Al 2.63 1.62 -0.06; Al 0.08 3.09 -0.06"}}, {"site_under_the_outermost_atoms_Å": 2.5, "the_guest_lies": "in the site", "formation_energy_eV": {"rev-vdW-DF2": 1.13, "RPBE": 1.86, "BEEF-vdW": 1.59, "r²SCAN+rVV10": 1.53, "range": "0.73 eV, 48% of their mean size", "signs": "agree"}, "energy_over_that_at_4.9_Å_eV": {"rev-vdW-DF2": -0.39, "RPBE": -0.34, "BEEF-vdW": -0.39, "r²SCAN+rVV10": -0.43, "range": "0.09 eV, 23% of their mean size", "signs": "agree"}, "in_rev-vdW-DF2": {"move_off_the_site_Å": 0.36, "height_over_the_clean_face's_outermost_atoms_Å": -2.27, "nearest_neighbours_Å": {"Sc": [2.68, 2.81, 2.82, 2.9], "Al": [2.88, 2.88, 3.06, 3.06, 3.26, 3.26]}, "bader_charge_e": -0.96, "largest_move_of_a_film_atom_Å": 0.37, "it_and_its_neighbours_Å": "Br 0.00 0.00 -2.27; Sc 0.93 1.62 -0.34; Sc 2.54 -1.17 -2.56; Sc -2.29 1.61 -2.56; Al 0.13 -2.87 -2.50; Al -2.55 -1.32 -2.50; Sc -0.68 -1.18 -4.83; Al -1.66 0.21 0.29; Al 1.02 -1.33 0.30; Al 2.75 1.72 -2.54; Al 0.12 3.24 -2.54"}}, {"site_under_the_outermost_atoms_Å": 4.9, "the_guest_lies": "in the site", "formation_energy_eV": {"rev-vdW-DF2": 1.53, "RPBE": 2.2, "BEEF-vdW": 1.98, "r²SCAN+rVV10": 1.96, "range": "0.67 eV, 35% of their mean size", "signs": "agree"}, "in_rev-vdW-DF2": {"move_off_the_site_Å": 0.26, "height_over_the_clean_face's_outermost_atoms_Å": -4.74, "nearest_neighbours_Å": {"Sc": [2.79, 2.83, 2.83, 2.91], "Al": [2.94, 2.94, 3.02, 3.02, 3.16, 3.16, 3.2, 3.2]}, "bader_charge_e": -0.94, "largest_move_of_a_film_atom_Å": 0.29, "it_and_its_neighbours_Å": "Br 0.00 0.00 -4.74; Sc 0.90 1.56 -2.61; Sc -2.36 1.56 -4.88; Sc 2.53 -1.27 -4.88; Sc -0.74 -1.28 -7.25; Al -2.59 -1.38 -4.92; Al 0.10 -2.93 -4.92; Al -1.73 0.20 -2.26; Al 1.04 -1.39 -2.26; Al 0.09 3.16 -4.92; Al 2.69 1.65 -4.92; Al -0.76 1.66 -7.37; Al 1.81 0.17 -7.37"}}], "doubts": ["Some of these results are doubtful; see the notes after them."], "notes_on_the_results": {"doubts": ["The state at 0.0 Å isn't the lowest that was found. A structure with the guest over 2.4 Å from the site lies 0.22 eV lower, in rev-vdW-DF2 on the structures' mesh, and such structures weren't sought for themselves.", "The state at 2.5 Å isn't the lowest that was found. A structure with the guest over 2.4 Å from the site lies 1.28 eV lower, in rev-vdW-DF2 on the structures' mesh, and such structures weren't sought for themselves."]}, "run_times": ["rev-vdW-DF2 single points on a crystal at several volumes in VASP, 2 runs (1 to 4 atoms): 364 to 396 s each on 16 vCPUs (AMD EPYC).", "RPBE single points on a crystal at several volumes in VASP, 2 runs (1 to 4 atoms): 19 to 30 s each on 16 vCPUs (AMD EPYC).", "BEEF-vdW single points on a crystal at several volumes in VASP, 2 runs (1 to 4 atoms): 347 to 408 s each on 16 vCPUs (AMD EPYC).", "r²SCAN+rVV10 single points on a crystal at several volumes in VASP, 2 runs (1 to 4 atoms): 100 to 170 s each on 16 vCPUs (AMD EPYC).", "a search with the learned potential PET-MAD, 4 runs (72 atoms): 59 to 140 s each on 16 vCPUs (AMD EPYC, Intel Xeon).", "rev-vdW-DF2 relaxation of a slab in VASP, with the learned potential PET-MAD choosing the steps, 7 runs (72 atoms): 397 to 1,097 s each on 16 vCPUs (AMD EPYC).", "rev-vdW-DF2 single point on a slab in VASP, with Bader's charges by critic2, 4 runs (72 atoms): 398 to 874 s each on 16 vCPUs (AMD EPYC).", "RPBE, BEEF-vdW and r²SCAN+rVV10 single points on a slab in VASP, 4 runs (72 atoms): 2,605 to 5,322 s each on 16 vCPUs (AMD EPYC, Intel Xeon).", "rev-vdW-DF2 test for spin in VASP, 4 runs (72 atoms): 758 to 1,149 s each on 16 vCPUs (AMD EPYC, Intel Xeon).", "rev-vdW-DF2 relaxation of a molecule, and its single points in four functionals, in VASP, 2 runs (2 atoms): 132 to 145 s each on 16 vCPUs (AMD EPYC)."]}